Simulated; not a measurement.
{"formula": "C14H18CuN4O14", "space_group": "P-1", "property": "Bader charges", "method": {"name": "r²SCAN+rVV10, with Bader's analysis of the density", "program": "our DFT code", "known_error": "In our tests on over 100 crystals, our DFT code's and VASP's mean charges of an element differed by 0.01 e in the median, and by about 0.3 e at most, in perchlorates, where our DFT code's match a calculation with all the electrons."}, "notes": ["Sites are numbered by element in the order of the structure's list, and are given only where an element's atoms differ by 0.05 e or more.", "A Bader charge is not an oxidation state: in a salt it's usually smaller, and in an alloy it also counts how the atoms share the space.", "Our own script averages the atoms' charges, and gives any maximum of the density on a bond between two like atoms of a non-metal or metalloid to those atoms.", "The remaining notes are on the crystal's structure and ground state.", "Without a U, the gap in r²SCAN+rVV10 of a compound with moments on an open d shell can be several times too narrow.", "r²SCAN+rVV10 can choose the wrong magnetic order, or give one to a crystal that really has none."], "caution": "The crystal's structure or ground state is in some doubt; see the notes after the results.", "values": {"mean_charges_e": {"N": -0.22, "H": 0.35, "Cu": 1.23, "C": 0.47, "O": -0.94}, "charges_of_unlike_sites_e": {"N1": -1.32, "N2": 0.89, "H1": 0.11, "H2": 0.14, "H3": 0.66, "H4": 0.66, "H5": 0.1, "H6": 0.62, "H7": 0.11, "H8": 0.11, "H9": 0.62, "C1": 0.48, "C2": 0.56, "C3": 0.52, "C4": 0.0, "C5": 1.69, "C6": 0.02, "C7": -0.01, "O1": -1.17, "O2": -1.23, "O3": -0.57, "O4": -1.24, "O5": -1.24, "O6": -0.61, "O7": -0.53}, "mean_basin_volumes_Å3": {"N": 9.1, "H": 3.9, "Cu": 9.6, "C": 8.8, "O": 16.2}}, "structure": {"cell": {"a": 7.394, "b": 6.662, "c": 9.963, "alpha": 87.7, "beta": 76.82, "gamma": 78.16}, "sites": [["N", "2i", 0.1274, 0.0202, 0.804], ["N", "2i", 0.3713, 0.3341, 0.2216], ["H", "2i", 0.0752, 0.4662, 0.8854], ["H", "2i", 0.0675, 0.7624, 0.7286], ["H", "2i", 0.2302, 0.2073, 0.0696], ["H", "2i", 0.1661, 0.5454, 0.4032], ["H", "2i", 0.315, 0.3779, 0.8916], ["H", "2i", 0.262, 0.7708, 0.1524], ["H", "2i", 0.3498, 0.3718, 0.6254], ["H", "2i", 0.3545, 0.1402, 0.4313], ["H", "2i", 0.3623, 0.7584, -0.0034], ["Cu", "1a", 0, 0, 0], ["C", "2i", 0.1821, 0.3287, 0.8941], ["C", "2i", 0.1321, 0.8946, 0.7012], ["C", "2i", 0.2026, 0.1888, 0.7761], ["C", "2i", 0.211, 0.9356, 0.565], ["C", "2i", 0.2137, 0.8027, 0.4482], ["C", "2i", 0.2881, 0.2365, 0.643], ["C", "2i", 0.2904, 0.1095, 0.5366], ["O", "2i", 0.1212, 0.2325, 0.0223], ["O", "2i", 0.1494, 0.6342, 0.4865], ["O", "2i", 0.1981, 0.3906, 0.2762], ["O", "2i", 0.245, 0.7437, 0.0611], ["O", "2i", 0.2708, 0.8501, 0.3284], ["O", "2i", 0.4172, 0.2131, 0.1183], ["O", "2i", 0.5049, 0.6105, 0.7332]], "relaxed_in": "r²SCAN+rVV10", "starting_structure": "a measured one from the Crystallography Open Database"}, "ground_state": {"method": "r²SCAN+rVV10", "program": "our DFT code", "energy_above_hull_meV_per_atom": 332, "magnetic_order": "ferromagnetic", "kind_of_order_is_decided_in_this_method": false}, "notes_on_the_results": {"notes": ["The remaining notes are on the crystal's structure and ground state.", "The crystal's relaxation moved far from the starting structure.", "Its volume ends 10% smaller and its cell's b ends 10% shorter than in the measured structure from which it began. The calculation leaves out thermal and zero-point expansion.", "The magnetic order is undecided, since the lowest states are too close to rank with confidence."]}, "run_times": {"this_property": ["Our DFT code, r²SCAN+rVV10 single point with Bader charges (51 atoms, 100 k-points, spin-polarised): 96 s on 16 vCPUs (AMD EPYC)."]}}